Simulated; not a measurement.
{"formula": "Cs2PaCl6", "space_group": "Fm-3m", "property": "Bader charges", "method": {"name": "r²SCAN+rVV10, with Bader's analysis of the density", "program": "our DFT code", "known_error": "In our tests on over 100 crystals, our DFT code's and VASP's mean charges of an element differed by 0.01 e in the median, and by about 0.3 e at most, in perchlorates, where our DFT code's match a calculation with all the electrons."}, "notes": ["A Bader charge is not an oxidation state: in a salt it's usually smaller, and in an alloy it also counts how the atoms share the space.", "Our own script averages the atoms' charges, and gives any maximum of the density on a bond between two like atoms of a non-metal or metalloid to those atoms.", "The values leave out spin–orbit coupling.", "The remaining notes are on the crystal's structure and ground state.", "Few compounds of Pa have been made, so a missing competing phase is likelier than usual.", "A partly filled 5f shell has several states in r²SCAN, and a calculation can end in one that is up to 0.1 eV per atom above the lowest, with another gap and another ranking of the magnetic orders.", "r²SCAN puts the filled 5f levels of protactinium too high and the empty ones too low, so the real gap may be much wider than r²SCAN's, as it was by 1.5 to 2 eV in our tests of three dioxides.", "With spin–orbit coupling a gap in r²SCAN+rVV10 is usually too narrow, so it needn't be nearer the real one than the gap without.", "r²SCAN+rVV10 can choose the wrong magnetic order, or give one to a crystal that really has none."], "caution": "The crystal's structure or ground state is in some doubt; see the notes after the results.", "values": {"mean_charges_e": {"Cs": 0.88, "Pa": 2.45, "Cl": -0.7}, "mean_basin_volumes_Å3": {"Cs": 37.8, "Pa": 19.1, "Cl": 33.1}}, "structure": {"cell": {"a": 10.554}, "sites": [["Cs", "8c", 0.25, 0.25, 0.25], ["Pa", "4a", 0, 0, 0], ["Cl", "24e", 0.2502, 0, 0]], "relaxed_in": "r²SCAN+rVV10", "starting_structure": "a calculated one from the Alexandria database"}, "ground_state": {"method": "r²SCAN+rVV10", "program": "our DFT code", "energy_above_hull_meV_per_atom": 11, "magnetic_order": "ferromagnetic", "kind_of_order_is_decided_in_this_method": false}, "notes_on_the_results": {"notes": ["The remaining notes are on the crystal's structure and ground state.", "The crystal lies 11 meV per atom above another structure of this formula, one built by analogy with a form of Cs₂UCl₆, in space group P-3m1.", "The ground state's moments on protactinium are the spins alone, without the orbital moments that spin–orbit coupling brings. The real moments on protactinium, and their order, may be quite different, or they may vanish.", "The magnetic order is undecided, since the lowest states are too close to rank with confidence. The spins lie 7.5 Å or more apart and hardly couple, so they would be paramagnetic at all but the lowest temperatures.", "The gap depends on the order: in r²SCAN+rVV10 and on the same k-points, another state, with opposed spins and no net moment, has a gap that is 0.05 eV wider."]}, "run_times": {"this_property": ["Our DFT code, r²SCAN+rVV10 single point with Bader charges (9 atoms, 128 k-points, spin-polarised): 25 s on 4 vCPUs (Intel Xeon)."]}}